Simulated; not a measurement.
{"fragment": "Al(acac)", "formula": "AlC5H7O2", "abbreviations": {"acac": "acetylacetonate, C5H7O2"}, "face": "RhAl(110)", "about": "Part of a network of reactions for the thermal atomic layer deposition of RhAl on itself. The slab was cut from the crystal at rev-vdW-DF2's lattice (a = 2.990 Å), and is 6.4 Å thick, with its lowest 50% of atoms held and Al and Rh outermost. In rev-vdW-DF2 it had the lowest surface energy of 8 endings of 5 low-index faces that aren't polar, each in its smallest cell, at chemical potentials midway between those of the film's equilibria with its two neighbouring solids. In rev-vdW-DF2's tests of this slab with Cl, CO and an adatom, a finer k-mesh than the energies' moved an energy of adsorption by up to 0.04 eV (2.3%), a wider cell (where the site was the same) by 0.009 eV (0.5%), and more held layers by 0.06 eV (3.7%), where the percentages are of those energies' mean size.", "method": "Plane-wave PAW DFT. rev-vdW-DF2 made the structures and vibrations, from starts that learned potentials proposed, and r²SCAN+rVV10, optB88-vdW and RPBE are single points on those structures. optB88-vdW is close kin to rev-vdW-DF2, so their agreement shows little, and RPBE has no dispersion, so it binds large fragments too weakly. A star marks what is adsorbed. Each fragment is alone in its cell on a clean face, where a film that grows is crowded and rough. Energies are electronic, with no zero-point energy unless they say so. The slab is Al32Rh32, with its lowest 32 atoms held, in a cell of 1.01 nm² by 25 Å, with a dipole correction. Its k-mesh is 2×2 shifted for structures and 3×3 for energies, which are extrapolated from a Gaussian smearing of 0.2 eV. Each energy had a search for lower electronic states. rev-vdW-DF2's also tested for a magnet, and the other methods have spin only where it found one. Free molecules and solids were relaxed in rev-vdW-DF2 too, in cells and meshes of their own, and each method has one cutoff for them and the slab. Atoms count as bonded within 1.22 times the sum of their covalent radii plus 0.1 Å, and hollows of different stacking aren't told apart. Wavenumbers are with the slab held still, so by the reduced mass the stretch of a bond to one of its atoms is too low, by up to about half where that atom is much the lighter.", "search": "The learned potential PET-MAD relaxed 112 starts, which were made by docking it at random sites. It then tried 96 changes to the lowest. Another learned potential relaxed 144 more starts. DFT relaxed 5 of the proposed structures.", "known_errors": ["Against 9 binding energies of H, O and small molecules on Ru, Rh and Ir, derived from measurements, the mean absolute error was 0.33 eV (29% of the mean size) in rev-vdW-DF2, 0.49 (43%) in r²SCAN+rVV10, 0.33 (29%) in optB88-vdW and 0.29 (25%) in RPBE. In rev-vdW-DF2, all of them were too strong. RPBE's error is mostly that of NH₃ and two alkanes, which it binds too weakly or not at all. In rev-vdW-DF2, 7 differences between them of over 0.2 eV (0.61 on average) were 25% off, and 100% had the right sign. So rev-vdW-DF2 missed our pass mark (0.2 eV and 25%, with differences under 50% off and 85% right in sign). Trends between faces are barely tested. No measured case had a halogen, a precursor or a large ligand, or was on Mo or a compound.", "In all 26 whole reactions that were checked against tabulated enthalpies (of metal halides, carbonyls and RuO₄), all four methods put the way from the gaseous precursor to the film too far uphill, by a mean 1.6 to 1.9 eV a molecule (47% to 57% of the mean size). Their spread doesn't show this error, and how it's shared among the steps is unknown.", "A random 75 early fragments were searched again, about three times as hard and from another seed. In rev-vdW-DF2 that found a state over 0.1 eV lower (3% of a mean formation energy) in 6 of them, by at most 0.8 eV. The larger ones among them had had about 50 to 65 starts on PET-MAD, where later ones have 112."], "first_starts_that_became_something_else_on_PET-MAD": {"Al(CH3C(O)CC(CH3)O)* + H*": 1}, "formation_energy_eV": {"reaction": "Al(solid) + 5 CH4(g) + 2 H2O(g) → Al(acac)* + 8.5 H2(g)", "rev-vdW-DF2": 1.95, "r²SCAN+rVV10": 2.41, "optB88-vdW": 1.65, "RPBE": 3.57, "range": "1.92 eV, 80% of their mean size (0.76 eV without RPBE)", "signs": "agree"}, "in_rev-vdW-DF2": {"bonded": "Al to 2 Al and 2 Rh", "bonds_to_the_slab_Å": {"Al1–Rh(s)": [2.44, 2.5], "Al1–Al(s)": [2.91, 2.93]}, "own_bonds_Å": {"C2–C6": 1.49, "Al1–O7": 1.83, "C6–O7": 1.3, "C6–C8": 1.4, "C8–C10": 1.4, "C10–C11": 1.49, "Al1–O15": 1.84, "C10–O15": 1.3}, "bader_charge_e": 1.1, "bader_charges_e": {"Al1": 2.04, "C2": 0.02, "C6": 0.73, "O7": -1.31, "C8": -0.04, "C10": 0.73, "C11": 0.02, "O15": -1.31}, "work_function_eV": {"clean": 5.05, "with_it": 3.51}, "d_band_centre_of_the_bonded_atoms_when_clean_eV": -1.61, "largest_move_of_a_slab_atom_Å": 0.1, "wavenumbers_cm-1": "23 30 39 83 96 114 127 148 155 167 209 265 363 388 410 532 535 600 642 688 784 935 938 1002 1007 1014 1019 1171 1284 1340 1347 1359 1412 1414 1428 1430 1523 1524 2934 2940 2998 3000 3056 3056 3121", "structure_Å": "Al1 0.00 0.00 1.87; C2 2.94 -0.02 4.71; H3 2.96 -1.08 4.99; H4 3.72 0.12 3.95; H5 3.17 0.60 5.58; C6 1.62 0.31 4.10; O7 1.25 -0.47 3.13; C8 0.85 1.40 4.53; H9 1.24 2.02 5.34; C10 -0.42 1.69 4.02; C11 -1.24 2.83 4.55; H12 -1.36 3.57 3.74; H13 -0.79 3.31 5.42; H14 -2.25 2.47 4.79; O15 -0.96 1.02 3.06; Al(s) -1.75 1.27 -0.07; Al(s) 1.80 -1.24 -0.07; Rh(s) -0.82 -1.18 -0.09; Rh(s) 0.87 1.21 -0.13"}, "run_times": ["a search for a fragment's poses with the learned potential PET-MAD (79 atoms): 762 s on 16 vCPUs (Intel Xeon).", "relaxations with a learned potential, and not DFT (79 atoms): 30 s on one shared H100.", "rev-vdW-DF2 relaxation of a slab, 6 runs (64 to 79 atoms): 21 to 539 s each on 16 vCPUs (AMD EPYC, Intel Xeon).", "rev-vdW-DF2 single point on a slab, with a search for lower electronic states, 3 runs (64 to 79 atoms): 12 to 477 s each on 16 vCPUs (AMD EPYC, Intel Xeon).", "r²SCAN+rVV10 single point on a slab, with a search for lower electronic states, 2 runs (64 to 79 atoms): 72 to 211 s each on 16 vCPUs (AMD EPYC, Intel Xeon).", "optB88-vdW single point on a slab, with a search for lower electronic states, 2 runs (64 to 79 atoms): 21 to 45 s each on 16 vCPUs (AMD EPYC).", "RPBE single point on a slab, with a search for lower electronic states, 2 runs (64 to 79 atoms): 18 to 82 s each on 16 vCPUs (AMD EPYC, Intel Xeon).", "rev-vdW-DF2 force constants of an adsorbate by finite differences in the DFT code, 3 runs (79 atoms): 305 to 728 s each on 16 vCPUs (AMD EPYC, Intel Xeon)."]}